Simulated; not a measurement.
{"formula": "Pt2AuAl", "space_group": "P4/mmm", "property": "surface energy and work function", "of": {"face": "(0 0 1)", "terminations": ["Au, with Pt at 2.10 Å beneath it as cut", "Pt, with Al at 1.58 Å beneath it as cut"]}, "method": {"name": "r²SCAN on a slab", "program": "dft", "known_error": "In our r²SCAN tests, work functions were 0.2 eV too low on average and up to 0.7 (37 faces of 16 crystals), and five elements' mean surface energies within 21% of measurement; compounds' are untested."}, "notes": ["The surface stress is rough: in our test on one face of a metal, it went from 0.8 to 1.9 N/m with the mesh and the thickness.", "The cut breaks 48.1 Pt–Au (2.93 Å) bonds per nm², for the two new faces together.", "The slab's two sides differ, so its energy and stress are their means, and any pair of numbers is in the order of the terminations.", "The slab is bare and stoichiometric. A learned potential (PET-OMat) chose its cut and starting positions, from which r²SCAN relaxed it, with its middle held. A reconstruction may have been missed, and no other thickness was tried.", "The values leave out spin–orbit coupling."], "values": {"mean_surface_energy_J_per_m2": 1.24, "work_function_eV": [5.18, 5.37], "mean_tensile_surface_stress_averaged_over_directions_N_per_m": 3.0, "outer_atoms_move_out_from_slab_middle_A": [{"Au": -0.03}, {"Pt": 0.0}]}, "structure": {"cell": {"a": 2.884, "c": 7.361}, "sites": [["Pt", "2g", 0, 0, 0.2849], ["Au", "1c", 0.5, 0.5, 0], ["Al", "1d", 0.5, 0.5, 0.5]], "relaxed_in": "r²SCAN", "starting_structure": "a calculated one from the Alexandria database", "slab": {"atoms": 8, "thickness_A": 14.7, "surface_cell": {"a": 2.88, "b": 2.88, "gamma": 90.0}}}, "ground_state": {"method": "r²SCAN", "program": "dft", "energy_above_hull_meV_per_atom": 22, "magnetic_order": "none"}, "run_times": {"this_property": ["The learned potential PET-OMat, first guess at the structure, which DFT may not use (4 atoms): 7 s on 4 vCPUs (Intel Xeon).", "The learned potential PET-OMat, screening and relaxations of candidate slabs, 3 runs (at most 112 atoms): from 36 s (1 face) to 3.0 min (14 faces) on 16 vCPUs (AMD EPYC), summing to 4.2 min.", "r²SCAN relaxation in a fixed cell (8 atoms, 169 k-points, cell with vacuum, 4 steps): 22 s on 4 vCPUs (Intel Xeon).", "r²SCAN relaxation in a fixed cell, 3 runs (cell with vacuum, 4 steps): from 70 s (24 atoms, 65 k-points) to 84 s (48 atoms, 39 k-points) on 16 vCPUs (Intel Xeon), summing to 4.0 min.", "r²SCAN single point, 5 runs: from 15 s (4 atoms, 3,249 k-points) to 79 s (8 atoms, 1,900 k-points) on 4 vCPUs (Intel Xeon), summing to 3.2 min.", "r²SCAN single point, 3 runs (cell with vacuum): from 69 s (24 atoms, 133 k-points) to 2.1 min (48 atoms, 76 k-points) on 16 vCPUs (Intel Xeon), summing to 4.6 min.", "Together these used 3.7 vCPU-hours.", "These runs were for 4 cuts of its faces together."]}}